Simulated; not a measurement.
{"formula": "LiAg2PS4", "space_group": "I-42m", "property": "point defect", "of": {"defect": "As on S's site"}, "method": {"name": "HSE06 supercell at one k-point, with the atoms held where r²SCAN left them after a search in PBEsol, and corrected for its size", "program": "VASP 6.6.1, with our DFT code for the band gap and the permittivities, and pydefect 0.10.1 for the correction"}, "notes": ["Charges from +1 to −1 were calculated, in a supercell of 48 atoms whose images lie 10.4 Å apart. There, at one mean-value k-point, away from Γ, VASP relaxed nine defect structures with PBEsol, and then, with r²SCAN, the best at each charge that the defect held. A relaxation stops, often at its first step in the second functional, once it is predicted to gain under 4 meV more in the first or 8 meV in the second, and that gain is counted. One that runs out of steps may have up to 50 meV left. The size correction (after Kumagai and Oba) uses a static permittivity of 8.2 to 8.6 by axis.", "Only the nearest neighbours are listed, so longer bonds may be left out.", "The remaining notes are on the crystal's structure and ground state.", "r²SCAN puts Cu's and Ag's filled d levels too high, so such a compound's gap is typically 0.6 to 1.1 eV too narrow, and can close."], "caution": "Some of these results are doubtful; see the notes after them.", "values": {"host_band_gap_eV": 2.76, "stable_charges": [1, 0, -1], "transition_levels": [{"charges": "+1/0", "above_valence_band_eV": 0.24, "below_conduction_band_eV": 2.53}, {"charges": "0/-1", "above_valence_band_eV": 1.44, "below_conduction_band_eV": 1.33}]}, "structure": {"cell": {"a": 5.605, "c": 10.832}, "sites": [["Li", "2a", 0, 0, 0], ["Ag", "4d", 0, 0.5, 0.25], ["P", "2b", 0, 0, 0.5], ["S", "8i", 0.2147, 0.2147, 0.393]], "relaxed_in": "r²SCAN", "starting_structure": "a calculated one from the Open Quantum Materials Database"}, "ground_state": {"method": "r²SCAN", "program": "our DFT code", "energy_above_hull_meV_per_atom": 22, "magnetic_order": "none"}, "notes_on_the_results": {"notes": ["VASP then ran HSE06 on four of the defect's structures and on the perfect cell, with the atoms held. Those are the states that were stable in r²SCAN or might become so, and the hybrid hasn't tested any other charge. The valence-band top is the perfect cell's highest level, moved by r²SCAN's step from its k-point to the true top, and the gap of 2.8 eV is HSE06's by our DFT code.", "As the Fermi level rises through the gap, the defect's charge goes from +1 to 0, then −1. (+1/0) lies 0.24 eV above the valence-band top and 2.53 eV below the conduction-band bottom. (0/−1) lies 1.44 eV above the valence-band top and 1.33 eV below the conduction-band bottom.", "Counting from the valence-band top, the study from r²SCAN's energies, in the same gap, has (+1/0) at 0.54 eV; (0/−1) at 1.50 eV.", "At a charge of −1, it has 1 P at 2.19 Å, 2 Ag at 2.48 Å and 1 Li at 2.54 Å, where S had 1 P at 2.06 Å, 2 Ag at 2.53 Å and 1 Li at 2.54 Å. At a charge of 0, with one unpaired electron and 45% of the atoms' spin on one As, it has 1 P at 2.26 Å, 2 Ag at 2.51 Å and 1 Li at 2.60 Å, where S had 1 P at 2.06 Å, 2 Ag at 2.53 Å and 1 Li at 2.54 Å, and lies 0.3 Å off the site. At a charge of +1, it has 1 P at 2.27 Å, 2 Ag at 2.49 Å and 1 Li at 2.68 Å, where S had 1 P at 2.06 Å, 2 Ag at 2.53 Å and 1 Li at 2.54 Å, and lies 0.3 Å off the site.", "In r²SCAN another spin lay about as low at a charge of +1. The hybrid wasn't run with that spin, so such a charge may be more stable than it seems here.", "HSE06 often makes so wide a gap too narrow, by a few tenths of an eV or, in the widest, by over 2 eV, so levels may lie further from one edge or both than is given, and one just inside the true gap may be missed."], "on_the_method": {"known_error": "Only two deep acceptors' levels were checked, which were 0.06 and 0.13 eV deeper than measured."}}, "run_times": {"this_property": ["Our DFT code, r²SCAN single point (8 atoms, 75 k-points): 4 s on 4 vCPUs (AMD EPYC).", "Our DFT code, HSE06 single point with band energies (8 atoms, 75 k-points, bands at 3 k-points): 31 s on 16 vCPUs (AMD EPYC).", "Our DFT code, r²SCAN single point with band energies (8 atoms, 5×5×5 k-mesh, bands at 4 k-points): 5 s on 4 vCPUs (AMD EPYC).", "Our DFT code, r²SCAN DFPT Γ-point phonons, permittivity and Born charges with their ground state (8 atoms, 5×5×5 k-mesh, further k-points of its own for the field's response): 17 s on 16 vCPUs (AMD EPYC).", "pydefect, finite-size charge corrections, 16 runs: 1 to 3 s each on 4 vCPUs (AMD EPYC), summing to 37 s.", "Its runs, timed or not, include those on the perfect crystal, and the semilocal search for the defect's structures."]}}